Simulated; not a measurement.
{"material": "amorphous Ge₁₄Te₈₆", "nominal_atomic_percent": {"Ge": 14.0, "Te": 86.0}, "how_its_cells_were_made": "A learned potential (a NEP) cooled 6 melts of about 100 atoms (starting temperature 1200 K) at 0.7 K/ps, under 0.3 GPa, and another, PET-MAD, annealed them. VASP, in r²SCAN+rVV10 without spin, then relaxed each glass's atoms and volume at 0 K. The melts were cooled under a load, which was chosen to bring six trial glasses near their measured densities. So fast a quench leaves more disorder than a real glass has, and the composition may really crystallise or unmix.", "cell": "Number 2 of 6. One cell's values scatter about the glass's.", "atoms_in_the_cell": {"Ge": 14, "Te": 86}, "structure": {"method": "A learned potential's quench, last relaxed in r²SCAN+rVV10 by our DFT code.", "cubic_cell_side_angstrom": 15.326, "positions_angstrom": {"Ge": [[4.38, 11.53, 8.16], [1.74, 10.98, 5.34], [0.31, 3.59, 5.86], [9.55, 10.65, 4.19], [0.53, 12.59, 2.08], [11.74, 3.79, 1.24], [1.66, 7.12, 5.34], [1.52, 0.96, 0.98], [8.17, 10.87, 8.01], [7.8, 8.57, 7.04], [13.2, 6.99, 5.96], [14.19, 2.98, 1.43], [11.63, 3.39, 6.14], [9.32, 0.92, 2.33]], "Te": [[14.86, 6.46, 4.0], [10.68, 15.07, 4.24], [3.81, 4.46, 0.08], [9.33, 10.6, 10.37], [4.96, 9.47, 9.67], [7.64, 8.84, 4.46], [6.82, 14.4, 6.08], [3.63, 10.56, 14.73], [14.34, 0.68, 12.8], [4.43, 11.17, 5.51], [1.61, 5.98, 0.83], [12.04, 6.32, 0.58], [5.08, 3.65, 11.47], [12.32, 4.76, 12.15], [2.62, 1.78, 13.97], [2.3, 12.84, 8.93], [10.37, 11.16, 13.89], [14.28, 0.54, 9.77], [6.91, 15.28, 2.87], [8.93, 4.17, 10.84], [4.76, 5.27, 3.42], [11.18, 5.67, 4.96], [1.43, 1.45, 7.18], [4.27, 14.85, 9.83], [14.3, 0.48, 0.43], [2.66, 14.05, 1.68], [6.79, 5.65, 9.59], [11.75, 9.54, 3.3], [0.72, 13.32, 5.93], [10.33, 14.27, 10.11], [6.56, 5.19, 5.54], [13.74, 6.51, 8.47], [11.31, 8.59, 10.34], [5.36, 7.66, 7.53], [6.45, 13.19, 8.7], [7.64, 10.06, 0.95], [2.56, 7.06, 10.08], [12.16, 9.14, 13.11], [5.35, 2.2, 2.23], [1.3, 10.22, 2.88], [14.19, 12.06, 0.14], [4.09, 12.3, 12.55], [14.3, 7.05, 12.16], [0.94, 2.52, 3.05], [3.63, 7.77, 3.71], [14.18, 13.4, 3.85], [2.95, 2.85, 9.73], [3.6, 1.79, 5.37], [9.43, 2.6, 7.35], [1.46, 14.74, 12.87], [11.77, 13.39, 12.92], [7.69, 5.71, 0.88], [6.06, 2.54, 6.43], [13.82, 13.18, 9.27], [10.61, 0.07, 0.23], [14.93, 4.66, 14.81], [14.98, 9.42, 15.13], [8.8, 12.37, 2.42], [1.16, 4.73, 10.82], [12.51, 9.47, 6.1], [6.22, 7.33, 12.65], [13.65, 3.7, 7.82], [13.61, 9.5, 8.98], [6.59, 2.28, 14.96], [4.16, 14.09, 5.36], [3.68, 6.05, 12.55], [0.95, 9.2, 12.71], [9.93, 6.02, 12.64], [7.81, 14.15, 13.78], [9.88, 15.16, 7.4], [9.5, 3.5, 2.64], [10.09, 11.86, 6.46], [9.81, 7.35, 1.88], [1.28, 9.09, 7.07], [5.92, 7.75, 0.09], [11.37, 2.51, 14.25], [8.35, 1.55, 12.37], [2.24, 5.16, 6.87], [5.33, 11.67, 1.25], [14.04, 12.19, 11.79], [6.66, 1.38, 10.13], [11.59, 1.3, 10.55], [12.72, 1.51, 4.65], [9.12, 6.58, 8.08], [5.13, 0.06, 14.06], [6.79, 11.94, 12.33]]}}, "density": {"method": "The volume that VASP's r²SCAN+rVV10 gave after the learned potential's quench.", "known_error": "It was about 4% under the measured density in 32 chalcogenide glasses and films.", "g_per_cm3": 5.53}, "thermal_conductivity": {"method": "Calculated by the harmonic theory of Allen and Feldman, in r²SCAN+rVV10 without spin, by our plane-wave PAW DFT code. That relaxed the cell's atoms again at its volume, to 0.003 eV/Å, and found its force constants by perturbation theory, at 300 eV and Γ. They were interpolated to 4×4×4 wavevectors, with the long-ranged forces of the Born charges. A mode's diffusivity sums its couplings to the others by the heat flux, and we gave that sum's delta function a Gaussian's standard deviation of 0.26 meV, which is four spacings of the lower half of the modes. The modes have Bose–Einstein statistics, and the structure is frozen at every temperature. Anharmonicity, the long free paths of sound waves, any electrons' heat and a film's interfaces are left out.", "known_error": "It usually reads low, and it failed its check on changes. For about 35 chalcogenide glasses and films at room temperature, it gave a median of about 0.75 of the measured value, and 0.6 to 1.15 for eight in ten. Most bulk selenides read about 0.7, as did Ge₂Sb₂Te₅, the best-measured film, while one laboratory's films and two Te-rich glasses mostly read high. It followed the changes among bulk Ge–Ga–Se glasses, but among like tellurides it did worse than assuming none. Other temperatures are unchecked, and many such glasses soften or crystallise below 600 K.", "at_300_k_w_per_m_k": 0.127, "along_x_y_and_z_at_300_k_w_per_m_k": [0.12, 0.135, 0.126], "by_temperature_w_per_m_k": {"100 K": 0.12, "150 K": 0.124, "200 K": 0.126, "250 K": 0.126, "300 K": 0.127, "400 K": 0.127, "500 K": 0.127, "600 K": 0.127}}, "dielectric_response": {"method": "Perturbation theory in r²SCAN+rVV10 by our DFT code, on one shifted k-point, with the ions' part from the harmonic modes at Γ. One soft mode can dominate that part in a cell.", "known_error": "These weren't checked against measurements, and defect levels in a quenched cell's gap can inflate them. In 99 chalcogenide cells the electronic constant was a median 6% above that of a method in VASP, and the static one 9%. In this cell, the program warned that the k-points may be too few for this response.", "electronic_dielectric_constant": 18.4, "static_dielectric_constant": 37.8, "mean_born_charges_e": {"Ge": 2.05, "Te": -0.33}}, "run_times": ["r²SCAN+rVV10 relaxation, perturbation theory with a field and Allen–Feldman sums in our DFT code (100 atoms): 3,415 s on 16 vCPUs (AMD EPYC)."]}